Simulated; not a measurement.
{"formula": "Cu2AuZn2", "space_group": "C2/m", "property": "Mössbauer parameters", "of": {"nucleus": "197Au"}, "method": {"name": "r²SCAN", "program": "dft", "known_error": "Those of linear gold(I) were 11 to 38% too small, and those of square-planar gold(III) up to 1.9 mm/s off, most of all where the measured one is near zero."}, "notes": ["Spin–orbit coupling is left out, which can move the gradients at and beside Au. In our tests it moved some heavy elements' by next to nothing, and Bi's in Bi₂Se₃ by over half.", "The line was fitted to shifts from −1.47 to +2.45 mm/s, so one outside that range may be further off."], "values": {"sites": {"Au": {"isomer_shift_mm_per_s": null, "quadrupole_splitting_mm_per_s": -1.31, "Vzz_1e21_V_per_m2": -12.2, "asymmetry": 0.21, "Vzz_axis": "at 78° to its shortest bond (to Zn)"}}}, "structure": {"cell": {"a": 8.276, "b": 3.704, "c": 5.962, "beta": 132.07}, "sites": [["Cu", "4i", 0.1954, 0, 0.5954], ["Au", "2a", 0, 0, 0], ["Zn", "4i", 0.4109, 0, 0.2199]], "relaxed_in": "r²SCAN", "starting_structure": "a calculated one from the Alexandria database"}, "ground_state": {"method": "r²SCAN", "program": "dft", "energy_above_hull_meV_per_atom": 8, "magnetic_order": "none"}, "notes_on_the_results": {"notes": ["The parameters are for atoms at rest. Velocities are for the γ ray of 77.3 keV. The splitting has the sign of eQVzz, for the ground level's tabulated quadrupole moment Q of +547 mb (Stone, IAEA, INDC(NDS)-0833, 2021).", "At Au the isomer shift comes out as +2.56 mm/s.", "By Löwdin's projections in the DFT code, Au's d orbitals hold 9.76 electrons, and dxy + dx²−y² − (dxz + dyz)/2 − dz² is 0.00, with z along the axis of Vzz. These counts move charge from anions to cations, so they compare only between sites with like neighbours, and to about 0.03 electron. A positive imbalance makes Vzz more positive, but uneven p orbitals, which aren't counted, often outweigh it.", "The isomer shift is against a source in Pt, from the density at the nucleus by a straight line that is fitted to the measured shifts of 12 sites. It misses those by nearly a fifth of their range, so the shift isn't given as a value."]}, "run_times": {"this_property": ["r²SCAN single point with electric field gradients (5 atoms, 6,000 k-points): 93 s on 4 vCPUs (Intel Xeon).", "r²SCAN single point with electric field gradients on a coarser k-mesh as a check (5 atoms, 2,808 k-points): 58 s on 4 vCPUs (Intel Xeon).", "r²SCAN single point (5 atoms, 1,296 k-points): 34 s on 4 vCPUs (AMD EPYC).", "Together these used 12 vCPU-minutes."]}}